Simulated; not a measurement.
{"formula": "KLiTmF5", "space_group": "P2_1/c", "property": "band gap under pressure", "method": {"name": "r²SCAN, from cells of slightly less and more volume with the shape and atoms relaxed, at 0 K", "program": "our DFT code", "known_error": "In our tests of r²SCAN on nine mostly stiff crystals without moments, the gap's dE/d ln V was on average 1.0 eV from the measured one and its dE/dP 7 meV per GPa, though a soft crystal's error per GPa can be many times that; none of those tests used our PAW files with 4f in the core."}, "notes": ["With 4f held in the core, the band edges are those of the other electrons, and the real crystal may have a 4f level between them.", "The remaining notes are on the crystal's structure and ground state.", "Tm is calculated as trivalent, with its 4f electrons held in the core, so their moment and levels are left out. Its PAW file is pslibrary's, regenerated with an added f projector that was set by agreement with VASP.", "Tm's empty 4f level may really lie below the conduction band, and narrow the gap.", "The gap in r²SCAN is usually too narrow, unless a real 4f level lies inside it."], "values": {"gap_slope_with_pressure_meV_per_GPa": 118, "gap_slope_with_log_volume_eV": -7.0, "least_direct_gap_slope_with_log_volume_eV": -6.47, "hydrostatic_bulk_modulus_GPa": 59.4}, "structure": {"cell": {"a": 6.343, "b": 11.642, "c": 6.183, "beta": 113.72}, "sites": [["K", "4e", 0.0541, 0.1509, 0.0408], ["Li", "4e", 0.4395, 0.7462, 0.5393], ["Tm", "4e", 0.3177, 0.5023, 0.1804], ["F", "4e", 0.0448, 0.5098, 0.8272], ["F", "4e", 0.2744, 0.6928, 0.2225], ["F", "4e", 0.2912, 0.1733, 0.7783], ["F", "4e", 0.3349, 0.5298, 0.5488], ["F", "4e", 0.4644, 0.1041, 0.4652]], "relaxed_in": "r²SCAN", "starting_structure": "a calculated one from the Materials Project"}, "ground_state": {"method": "r²SCAN", "program": "our DFT code", "energy_above_hull_meV_per_atom": 0, "band_gap_eV": 8.19, "magnetic_order_without_4f_moments": "none"}, "notes_on_the_results": {"notes": ["With 2% less and more volume (steps of 0.02 in ln V), and the shape and atoms relaxed, the pressure changes by +1.25 and −1.13 GPa, which is a bulk modulus of 59.4 GPa. Each 1% of volume changes a by 0.29%, b by 0.42% and c by 0.36%, and the angles too.", "The r²SCAN gap changes by +139 meV when squeezed and by −141 meV when stretched, so dE/d ln V is −7.00 eV and dE/dP is 117.9 meV per GPa.", "The least direct gap changes by +128 meV when squeezed and by −131 meV when stretched, so its dE/d ln V is −6.47 eV and its dE/dP is 109.0 meV per GPa."]}, "run_times": {"this_property": ["Our DFT code, r²SCAN relaxation in a fixed cell, 7 runs (32 atoms, 108 k-points): from 28 s (2 steps) to 47 s (4 steps) on 16 vCPUs (AMD EPYC), summing to 4.5 min.", "Our DFT code, r²SCAN single point with band energies, 3 runs (32 atoms, 24 k-points): from 9 s (bands at 37 k-points) to 16 s (bands at 36 k-points) on 16 vCPUs (AMD EPYC), summing to 38 s.", "Together these used 82 vCPU-minutes."]}}